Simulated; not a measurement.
{"formula": "Na2CrZr2Se6", "space_group": "C2/m", "property": "relaxed structure and formation energy", "method": {"name": "r²SCAN", "program": "dft", "known_error": "On compounds other than oxides and halides in our tests, it missed measured formation enthalpies by 0.06 eV per atom and volumes by 1.6% on average. Its competing phases and elements may have used any of our builds. Put on one zero, their energies agreed within 0.13 meV per atom in nine of ten, but about one magnetic run in fifty ended in another state."}, "notes": ["A learned potential took the relaxation's first steps, and DFT finished it. No distortion of lower symmetry was looked for, except any that an order of spins or orbitals brings, so the crystal may be unstable against one.", "The hull is built from a list of measured and predicted phases of these elements, in the same method. Most of those were relaxed by a learned potential and then loosely by DFT, which in a few left the potential's cell as it was.", "In our tests the cohesive energies of 22 transition metals missed by 0.4 eV per atom on average, and a compound carries its elements' errors in proportion.", "A label such as Se1 counts that element's sites, in the structure's order.", "Our list of phases has no other structure of this formula, so none was compared.", "Its gap is called direct or indirect in the zone of the magnetic cell, which is twice as large as the crystal's primitive cell and folds its bands.", "r²SCAN can choose the wrong magnetic order, or give one to a crystal that really has none."], "caution": "Some of these results are doubtful; see the notes after them.", "structure": {"cell": {"a": 6.637, "b": 11.562, "c": 7.352, "beta": 107.33}, "sites": [["Na", "4g", 0, 0.1645, 0], ["Cr", "2c", 0, 0, 0.5], ["Zr", "4h", 0, 0.3289, 0.5], ["Se", "4i", 0.2532, 0, 0.2906], ["Se", "8j", 0.245, 0.165, 0.7211]], "relaxed_in": "r²SCAN", "before_relaxation": {"source": "a calculated one from the Alexandria database", "space_group": "C2/m", "cell": {"a": 6.555, "b": 11.328, "c": 7.553, "beta": 107.26}, "sites": [["Na", "4g", 0, 0.1702, 0], ["Cr", "2c", 0, 0, 0.5], ["Zr", "4h", 0, 0.3315, 0.5], ["Se", "4i", 0.2448, 0, 0.2868], ["Se", "8j", 0.2361, 0.158, 0.7168]]}}, "values": {"formation_energy_eV_per_atom": -1.395, "energy_above_hull_meV_per_atom": 16, "cohesive_energy_eV_per_atom": 4.32, "band_gap_eV": 0.11, "gap_is_direct": true, "least_direct_gap_eV": 0.11, "density_g_per_cm3": 4.65, "volume_Å3_per_atom": 24.48, "magnetic_order": "antiferromagnetic", "kind_of_order_is_decided_in_this_method": true, "net_moment_μB_per_formula_unit": 0.0, "dimensions_of_bonding": 3, "is_polar": false, "nearest_neighbours_Å": {"Cr–Se": 2.6, "Zr–Se": 2.67, "Na–Se": 2.97}, "neighbours": {"Na": "6 Se (2 at 2.97 and 4 at 2.98 Å) [NaSe₆ octahedron, angles 79 to 101°]", "Cr": "6 Se (2 at 2.60 and 4 at 2.71 Å) [CrSe₆ octahedron]", "Zr": "6 Se (2 at 2.67, 2 at 2.70 and 2 at 2.73 Å) [ZrSe₆ octahedron]", "Se1": "1 Cr at 2.60 Å, 2 Zr at 2.73 Å and 2 Na at 2.98 Å", "Se2": "2 Zr at 2.67 and 2.70 Å, 1 Cr at 2.71 Å and 2 Na at 2.97 and 2.98 Å"}, "shortest_distances_of_other_pairs_Å": {"Zr–Zr": 3.79, "Cr–Zr": 3.8, "Na–Na": 3.8}, "lowest_mixture_of_other_formulas": [{"formula": "NaZr2Se4", "space_group": "C2/m", "share_of_atoms": 0.424, "formation_energy_eV_per_atom": -1.585, "structure_is_by_analogy": true}, {"formula": "Na2ZrSe3", "space_group": "C2/m", "share_of_atoms": 0.364, "formation_energy_eV_per_atom": -1.549, "structure_is_from": "the Materials Project"}, {"formula": "Cr3Se4", "space_group": "C2/m", "share_of_atoms": 0.212, "formation_energy_eV_per_atom": -0.826, "structure_is_from": "the Materials Project"}], "energy_above_that_mixture_meV_per_atom": 16}, "notes_on_the_results": {"notes": ["Through its 6 Se, Na shares edges with 3 Na, 2 Cr and 4 Zr, and corners with 2 Cr and 4 Zr. Through its 6 Se, Cr shares edges with 4 Na and 6 Zr, and corners with 4 Na. Through its 6 Se, Zr shares edges with 4 Na, 3 Cr and 3 Zr, and corners with 4 Na.", "The formation energy is relative to bcc Na, antiferromagnetic bcc Cr, ω-Zr (lower in r²SCAN than its usual form) and trigonal Se.", "Calculated moments can open a gap as narrow as this crystal's in one that is really a metal, as r²SCAN's do in TaSe₂, though a real gap may also be wider."]}, "run_times": {"relaxation_and_ground_state": ["The learned potential PET-OMat, first guess at the structure, which DFT may not use (11 atoms): 7 s on 4 vCPUs (AMD EPYC).", "r²SCAN single point (11 atoms, 36 k-points, spin-polarised): 13 s on 4 vCPUs (AMD EPYC).", "r²SCAN single point, 11 runs (spin-polarised): from 6 s (11 atoms, 192 k-points, light settings) to 31 s (22 atoms, 180 k-points) on 16 vCPUs, summing to 3.4 min.", "r²SCAN relaxation (11 atoms, 180 k-points, spin-polarised, 8 steps): 24 s on 16 vCPUs (AMD EPYC).", "r²SCAN single point with band energies, 3 runs (22 atoms, 180 k-points, spin-polarised): from 46 s (bands at 83 k-points) to 65 s (bands at 10 k-points) on 16 vCPUs, summing to 2.8 min.", "Together these used 1.8 vCPU-hours."]}}